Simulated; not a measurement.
{"formula": "SbP2", "space_group": "C2/m", "property": "Bader charges", "method": {"name": "r²SCAN+rVV10, with Bader's analysis of the density", "program": "our DFT code", "known_error": "In our tests on over 100 crystals, our DFT code's and VASP's mean charges of an element differed by 0.01 e in the median, and by about 0.3 e at most, in perchlorates, where our DFT code's match a calculation with all the electrons."}, "notes": ["Sites are numbered by element in the order of the structure's list, and are given only where an element's atoms differ by 0.05 e or more.", "A Bader charge is not an oxidation state: in a salt it's usually smaller, and in an alloy it also counts how the atoms share the space.", "Our own script averages the atoms' charges, and gives any maximum of the density on a bond between two like atoms of a non-metal or metalloid to those atoms.", "Electrons between the atoms, as in an electride, count as an atom's unless the density has a maximum there.", "The values leave out spin–orbit coupling."], "values": {"mean_charges_e": {"Sb": 0.45, "P": -0.22}, "charges_of_unlike_sites_e": {"P1": -0.09, "P2": -0.35}, "mean_basin_volumes_Å3": {"Sb": 26.4, "P": 22.7}}, "structure": {"cell": {"a": 12.414, "b": 3.701, "c": 6.295, "beta": 96.73}, "sites": [["Sb", "4i", -0.0005, 0, 0.2571], ["P", "4i", 0.307, 0, 0.5197], ["P", "4i", 0.3559, 0, 0.1947]], "relaxed_in": "r²SCAN+rVV10", "starting_structure": "a calculated one from the Alexandria database"}, "ground_state": {"method": "r²SCAN+rVV10", "program": "our DFT code", "energy_above_hull_meV_per_atom": 101, "magnetic_order": "none"}, "notes_on_the_results": {"notes": ["The remaining notes are on the crystal's structure and ground state.", "Another structure of this formula, one from Alexandria in space group C2/m too but with its atoms arranged differently, lies 48 meV per atom below the crystal."]}, "run_times": {"this_property": ["Our DFT code, r²SCAN+rVV10 single point with Bader charges (6 atoms, 640 k-points): 5 s on 16 vCPUs (Intel Xeon)."]}}